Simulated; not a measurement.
{"formula": "Rh6Zn5Sb", "space_group": "Immm", "property": "Bader charges", "method": {"name": "r²SCAN, with Bader's analysis of the density", "program": "our DFT code", "known_error": "In our tests on over 100 crystals, our DFT code's and VASP's mean charges of an element differed by 0.01 e in the median, and by about 0.3 e at most, in perchlorates, where our DFT code's match a calculation with all the electrons."}, "notes": ["A Bader charge is not an oxidation state: in a salt it's usually smaller, and in an alloy it also counts how the atoms share the space.", "Our own script averages the atoms' charges, and gives any maximum of the density on a bond between two like atoms of a non-metal or metalloid to those atoms.", "Electrons between the atoms, as in an electride, count as an atom's unless the density has a maximum there.", "The values leave out spin–orbit coupling."], "structure": {"cell": {"a": 4.278, "b": 6.05, "c": 12.833}, "sites": [["Rh", "4g", 0, 0.2482, 0], ["Rh", "8l", 0, 0.2503, 0.3341], ["Zn", "2b", 0, 0.5, 0.5], ["Zn", "4i", 0, 0, 0.1677], ["Zn", "4j", 0.5, 0, 0.327], ["Sb", "2c", 0.5, 0.5, 0]], "relaxed_in": "r²SCAN", "starting_structure": "a calculated one from the Alexandria database"}, "values": {"mean_charges_e": {"Rh": -0.52, "Zn": 0.49, "Sb": 0.7}, "mean_basin_volumes_Å3": {"Rh": 16.3, "Zn": 10.6, "Sb": 14.9}}, "ground_state": {"method": "r²SCAN", "program": "our DFT code", "energy_above_hull_meV_per_atom": 0, "magnetic_order": "none"}, "run_times": {"this_property": ["Our DFT code, r²SCAN single point with Bader charges (12 atoms, 540 k-points): 46 s on 4 vCPUs (AMD EPYC)."]}}